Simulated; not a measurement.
{"formula": "C4H6NO5Rh", "space_group": "P2_1/c", "property": "electric field gradients and quadrupole couplings", "method": {"name": "r²SCAN+rVV10", "program": "dft", "known_error": "In our tests on 74 crystals, 83 quadrupole couplings of various elements lay typically 10% from the measured ones, and within 25% four times in five, though small ones can be far off."}, "notes": ["The gradients are for atoms at rest. Vzz is the tensor's principal value of largest size. A coupling is the size of eQVzz/h, for the isotope's tabulated quadrupole moment Q (Stone, IAEA, INDC(NDS)-0833, 2021). A site's number counts its element's sites in the structure's order.", "Our tests had no ²H, and no ¹⁴N in a molecule. Where water or a CH₃, NH₃ or NH₄ group turns, a measured coupling is an average, and can be far smaller."], "caution": "The crystal's structure or ground state is in some doubt; see the notes after the results.", "structure": {"cell": {"a": 8.019, "b": 11.106, "c": 9.055, "beta": 122.05}, "sites": [["N", "4e", 0.227, 0.0833, 0.1082], ["H", "4e", -0.0082, 0.1761, 0.5191], ["H", "4e", 0.0681, 0.0605, 0.6793], ["H", "4e", 0.1039, 0.661, 0.2887], ["H", "4e", 0.1944, 0.1982, 0.7378], ["H", "4e", 0.2356, 0.6403, 0.52], ["H", "4e", 0.347, 0.6008, 0.4031], ["Rh", "4e", 0.3803, 0.0275, 0.3441], ["C", "4e", 0.1177, 0.1338, 0.6315], ["C", "4e", 0.2471, 0.6647, 0.4092], ["C", "4e", 0.2568, 0.0857, 0.5835], ["C", "4e", 0.3344, 0.7124, 0.9381], ["O", "4e", 0.2032, 0.0923, 0.424], ["O", "4e", 0.2614, 0.6406, 0.8092], ["O", "4e", 0.2999, 0.134, 0.0443], ["O", "4e", 0.4169, 0.0406, 0.7045], ["O", "4e", 0.4766, 0.6886, 0.0913]], "relaxed_in": "r²SCAN+rVV10", "starting_structure": "a measured one from the Crystallography Open Database"}, "values": {"sites": {"N": {"Vzz_1e21_V_per_m2": 7.64, "asymmetry": 0.79, "Vzz_axis": "at 90° to its shortest bond (to O)", "isotope": "14N", "quadrupole_coupling_size_MHz": 3.78, "highest_NQR_line_MHz": 3.58}, "H1": {"Vzz_1e21_V_per_m2": 2.81, "asymmetry": 0.04, "isotope": "2H", "quadrupole_coupling_size_MHz": 0.194, "highest_NQR_line_MHz": 0.148}, "H2": {"Vzz_1e21_V_per_m2": 2.77, "asymmetry": 0.03, "isotope": "2H", "quadrupole_coupling_size_MHz": 0.191, "highest_NQR_line_MHz": 0.145}, "H3": {"Vzz_1e21_V_per_m2": 2.75, "asymmetry": 0.03, "isotope": "2H", "quadrupole_coupling_size_MHz": 0.19, "highest_NQR_line_MHz": 0.144}, "H4": {"Vzz_1e21_V_per_m2": 2.77, "asymmetry": 0.02, "isotope": "2H", "quadrupole_coupling_size_MHz": 0.191, "highest_NQR_line_MHz": 0.144}, "H5": {"Vzz_1e21_V_per_m2": 2.78, "asymmetry": 0.04, "isotope": "2H", "quadrupole_coupling_size_MHz": 0.192, "highest_NQR_line_MHz": 0.146}, "H6": {"Vzz_1e21_V_per_m2": 2.74, "asymmetry": 0.04, "isotope": "2H", "quadrupole_coupling_size_MHz": 0.189, "highest_NQR_line_MHz": 0.144}, "Rh": {"Vzz_1e21_V_per_m2": 8.02, "asymmetry": 0.45}, "C1": {"Vzz_1e21_V_per_m2": 1.21, "asymmetry": 0.18}, "C2": {"Vzz_1e21_V_per_m2": 1.29, "asymmetry": 0.45}, "C3": {"Vzz_1e21_V_per_m2": 3.75, "asymmetry": 0.71}, "C4": {"Vzz_1e21_V_per_m2": 3.81, "asymmetry": 0.73}, "O1": {"Vzz_1e21_V_per_m2": 10.4, "asymmetry": 0.6, "isotope": "17O", "quadrupole_coupling_size_MHz": 6.43, "highest_NQR_line_MHz": 1.82}, "O2": {"Vzz_1e21_V_per_m2": 10.3, "asymmetry": 0.58, "isotope": "17O", "quadrupole_coupling_size_MHz": 6.36, "highest_NQR_line_MHz": 1.8}, "O3": {"Vzz_1e21_V_per_m2": -12.2, "asymmetry": 0.04, "isotope": "17O", "quadrupole_coupling_size_MHz": 7.57, "highest_NQR_line_MHz": 2.27}, "O4": {"Vzz_1e21_V_per_m2": 10.3, "asymmetry": 0.54, "isotope": "17O", "quadrupole_coupling_size_MHz": 6.37, "highest_NQR_line_MHz": 1.82}, "O5": {"Vzz_1e21_V_per_m2": 10.5, "asymmetry": 0.52, "isotope": "17O", "quadrupole_coupling_size_MHz": 6.48, "highest_NQR_line_MHz": 1.86}}}, "ground_state": {"method": "r²SCAN+rVV10", "program": "dft", "energy_above_hull_meV_per_atom": 272, "magnetic_order": "none"}, "notes_on_the_results": {"notes": ["By Löwdin's projections, N's p orbital along the axis of Vzz holds 0.93 electrons, and the two across it 1.16 each on average. These counts move charge from anions to cations, so they compare only between sites with like neighbours, and to about 0.03 electron. In our tests such counts followed large changes of a gradient, but not always those of about 10%.", "The remaining notes are on the crystal's structure and ground state.", "Its volume ends 6% smaller than in the measured structure from which it began. The calculation leaves out thermal and zero-point expansion.", "In our tests on crystals of molecules, so narrow a gap in r²SCAN+rVV10 was typically 25 to 40% narrower than HSE06's."]}, "run_times": {"this_property": ["r²SCAN+rVV10 single point with electric field gradients (68 atoms, 60 k-points): 29 s on 16 vCPUs (Intel Xeon).", "r²SCAN+rVV10 single point (68 atoms, 60 k-points): 50 s on 16 vCPUs (Intel Xeon).", "Together these used 21 vCPU-minutes."]}}